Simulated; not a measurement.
{"formula": "IrSi3", "space_group": "P6_3mc", "property": "relaxed structure and ground state", "method": {"name": "revPBE+D3", "program": "dft", "in_general": "The crystal is relaxed with density functional theory in a plane-wave PAW code, using revPBE+D3, with spin. That is revPBE, a GGA functional, with the D3(BJ) correction for dispersion forces. DFT starts from a learned potential's guess (PET-MAD or PET-OMat) where that lies near the starting structure, and from the starting structure too where the guess goes far. A few collinear magnetic orders are tried wherever a moment survives, and the relaxation keeps the starting symmetry unless such an order lowers it. All this is at 0 K, for perfectly ordered crystals, without zero-point energy, spin–orbit coupling or a Hubbard U."}, "structure": {"cell": {"a": 4.709, "c": 6.139}, "sites": [["Ir", "2b", "1/3", "2/3", 0], ["Si", "6c", 0.1672, 0.8328, 0.3396]], "relaxed_in": "revPBE+D3", "starting_structure": "a calculated one from the Materials Project", "before_relaxation": {"space_group": "P6_3mc", "cell": {"a": 4.778, "c": 6.423}, "sites": [["Ir", "2b", "1/3", "2/3", 0], ["Si", "6c", 0.1673, 0.8327, 0.3268]]}}, "values": {"volume_Å3_per_atom": 14.74, "density_g_per_cm3": 7.79, "formation_energy_eV_per_atom": -0.011, "band_gap_eV": 0.0, "magnetic_order": "none"}, "notes_on_the_results": {"notes": ["Relaxed IrSi₃: space group P6_3mc, 8 atoms in the primitive cell, 14.74 Å³ per atom, 7.79 g/cm³", "Neighbours: Ir has 9 Si (3 at 2.49 and 6 at 2.55 Å). Si has 4 Si (2 at 2.35 and 2 at 2.36 Å) and 3 Ir (1 at 2.49 and 2 at 2.55 Å).", "Formation energy: −0.011 eV per atom, from fcc Ir (space group Fm-3m) and Si (space group Fd-3m).", "Magnetism: no moments. No lower state came from starting with parallel or opposed spins.", "Band gap (revPBE+D3): none, so it is a metal. The density of states at the Fermi level, averaged over about 0.1 eV, is 0.68 per eV per atom."]}, "run_times": {"this_calculation": ["The learned potential PET-MAD, first guess at the structure, which DFT may not use (8 atoms): 11 s on 4 vCPUs (Intel Xeon).", "revPBE+D3 single point, 9 runs: from 4 s (8 atoms, 384 k-points, light settings) to 16 s (16 atoms, 192 k-points, spin-polarised, light settings) on 4 vCPUs (AMD EPYC), summing to 78 s.", "revPBE+D3 single point (16 atoms, 192 k-points, spin-polarised, light settings): 7 s on 16 vCPUs (AMD EPYC).", "revPBE+D3 relaxation (8 atoms, 384 k-points, 7 steps): 9 s on 4 vCPUs (AMD EPYC).", "revPBE+D3 single point with band energies (8 atoms, 567 k-points, bands at 162 k-points): 12 s on 4 vCPUs (AMD EPYC).", "s-dftd3, D3 dispersion energies at several volumes (8 atoms): 2 s on 4 vCPUs (Intel Xeon).", "Together these used 9.3 vCPU-minutes."]}}